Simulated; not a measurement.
{"material": "amorphous Si₆₀Al₄₀ oxide", "family": "silicate glasses and oxynitrides", "design": {"base": "Si", "second": "Al", "second_percent": 40, "third": null, "third_percent": 0, "fourth": null, "fourth_percent": 0, "nitrogen": 0}, "nominal_atomic_percent": {"Al": 14.29, "O": 64.29, "Si": 21.43}, "method": "The learned potential PET-MAD-S 1.6 cooled 6 melts of about 98 atoms (starting temperature 3700 to 4400 K) at 82 to 97 K/ps, with its pressure corrected to DFT's, to 45% of their starting temperature, and then to 300 K in a few ps. r²SCAN+rVV10 then relaxed each glass's atoms and volume at 0 K. Springs kept the hot anions from pairing. So fast a quench leaves more disorder than a real glass has, and the composition may really crystallise or unmix. VASP then calculated the cells in r²SCAN+rVV10 at one k-point, without spin. A cell counts as relaxed if no force is over 0.15 eV/Å. A learned potential proposes how the ions follow a strain or a field, and directions in which it slides are pinned. That can leave one cell's modulus a fifth too high. The moduli are Voigt's averages, an upper bound. Neighbours are counted within 1.32 times the cation's usual distance to its three nearest anions, and their means are over the cations. The mean bond length averages each kind of bond's median. The formation energy is from the elements' crystals and molecules, whose runs had their own cutoff and k-meshes, with no correction. The electrons' responses are plain r²SCAN's. The spectrum is of independent electrons on a finer mesh, with the empty bands raised by HSE06's shift. Tauc's line is fitted where α is 30,000 to 200,000 per cm, and no gap is given where it ends well below the cells' lowest transitions. The index is at 633 nm, from ε∞ in a finite field, with that spectrum's dispersion.", "check_against_measurements": {"summary": "Against measurements on dense films and bulk glasses of oxides and oxynitrides, this method's mean error, and its root-mean-square error in a change, were: density 1% low and 5% (45 cases); Young's modulus 18% low and 21% (29 cases); index 1% high and 3% (34 cases); dielectric constant κ 3% low and 37% (76 cases); Tauc gap 13% low and 23% (31 cases, and 1 with no value). Over amorphous materials of all sorts, they were 1% high and 2% for 50 bond lengths, and 1% high and 13% for 53 coordination numbers. No formation energy or thermal conductivity was compared.", "properties": {"density": {"bar": "met", "least_change_taken_as_resolved": "12%"}, "Young's modulus": {"bar": "missed, with an error in a change of 21% (23% among films), against a bar of 11% and 64% for predicting no change", "least_change_taken_as_resolved": "26%"}, "refractive index": {"bar": "missed, with an error in a change of 4.1% among films, against a bar of 3.5% and 19% for predicting no change", "least_change_taken_as_resolved": "7%"}, "dielectric constant κ": {"bar": "missed, with an error in a change of 37% (45% among films), against a bar of 15% and 90% for predicting no change", "least_change_taken_as_resolved": "57%"}, "Tauc gap": {"bar": "missed, with an error in a change of 23%, against a bar of 9% and 39% for predicting no change", "least_change_taken_as_resolved": "26%"}, "mean bond length": {"bar": "missed, with an error in a change of 2.7% among films, against a bar of 2% and 22% for predicting no change", "least_change_taken_as_resolved": "4%"}, "mean coordination number": {"bar": "missed, with an error in a change of 13% (15% among films), against a bar of 10% and 69% for predicting no change", "least_change_taken_as_resolved": "17%"}}}, "density_g_per_cm3": {"mean": 2.418, "standard_error": 0.042, "cells": 6}, "youngs_modulus_gpa": {"mean": 77.585, "standard_error": 5.188, "cells": 6}, "refractive_index": {"mean": 1.509, "standard_error": 0.011, "cells": 4}, "static_dielectric_constant": {"mean": 4.72, "standard_error": 0.17, "cells": 4}, "tauc_gap_ev": {"mean": 6.4, "standard_error": 0.052, "cells": 4}, "mean_coordination": {"mean": 4.081, "standard_error": 0.017, "cells": 6}, "mean_bond_length_angstrom": {"mean": 1.687, "standard_error": 0.003, "cells": 6}, "formation_energy_ev_per_atom": {"mean": -3.011, "standard_error": 0.005, "cells": 6}, "reuss_lower_bound_on_youngs_modulus_gpa": 69.756, "neighbours": {"Al": {"O": {"number": 4.202, "median_distance_angstrom": 1.783}}, "O": {"Al": {"number": 0.934, "median_distance_angstrom": 1.783}, "Si": {"number": 1.333, "median_distance_angstrom": 1.62}}, "Si": {"O": {"number": 4.0, "median_distance_angstrom": 1.62}}}, "spectrum": {"note": "Near and below the gap it includes the defect states that so fast a quench leaves.", "photon_energy_ev": [5.4, 5.9, 6.4, 6.9, 7.4, 7.9, 8.4, 8.9, 9.4], "epsilon_2": [0.0, 0.003, 0.019, 0.062, 0.126, 0.26, 0.41, 0.588, 0.78]}, "notes_on_the_results": {"remarks": ["HSE06's highest filled and lowest empty levels at Γ, which may be a defect's, lie 5.96, 5.56, 5.44, 5.89 eV apart in the cells. It puts the six levels on each side of the gap 1.14 eV further apart, on average, than r²SCAN does.", "Tauc's line is fitted to the cells' mean r²SCAN spectrum of independent electrons, raised by that much, where α is 30,000 to 200,000 cm⁻¹. α first reaches 10,000 cm⁻¹ at 6.85 eV and 100,000 cm⁻¹ at 8.40 eV.", "The cells' own indices are 1.500, 1.537, 1.512, 1.486, and those cells' mean density is 2.385 g/cm³."]}, "run_times": ["melt and quench on the learned potential PET-MAD-S 1.6 (with VASP's single points, to correct its pressure), 6 runs (98 atoms): 2,719 to 3,607 s each on 4 vCPUs (Intel Xeon).", "r²SCAN+rVV10 relaxation in VASP, 6 runs (98 atoms): 172 to 397 s each on 16 vCPUs (AMD EPYC, Intel Xeon).", "r²SCAN response to a field in VASP, 4 runs (98 atoms): 1,221 to 1,732 s each on 16 vCPUs (AMD EPYC).", "r²SCAN+rVV10 force constants in VASP, 4 runs (98 atoms): 395 to 569 s each on 16 vCPUs (AMD EPYC, Intel Xeon).", "r²SCAN+rVV10 elastic constants in VASP, 6 runs (98 atoms): 584 to 1,011 s each on 16 vCPUs (AMD EPYC, Intel Xeon).", "HSE06 levels in VASP, 4 runs (98 atoms): 61 to 290 s each on 16 vCPUs (AMD EPYC, Intel Xeon).", "r²SCAN optical spectrum in VASP, 4 runs (98 atoms): 350 to 1,149 s each on 16 vCPUs (AMD EPYC, Intel Xeon).", "r²SCAN response to a field in VASP (again, by damped steps, as the Born charges had missed their sum rule) (98 atoms): 1,344 s on 16 vCPUs (AMD EPYC)."]}